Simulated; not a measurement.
{"material": "amorphous Hf₀.₈Sc₀.₂O₁.₃₈N₀.₃₅ on GaN", "family": "amorphous insulators on GaN and silicon carbide", "design": {"channel": "GaN", "host": "Hf", "guest": "Sc", "share": 0.2, "nitrogen": 0.2}, "what": "one periodic stack of amorphous Hf₀.₈Sc₀.₂O₁.₃₈N₀.₃₅ and GaN(0001), with two interfaces", "formula": "Ga120Hf32Sc8H18N136O61", "method": "Quenched from the melt with the learned potential PET-MAD, and partly relaxed in r²SCAN with the channel's inner planes held. The barriers use this stack's line-up, HSE06 edges for the channel, and dielectric-dependent PBE0 edges for the vibrating glass. The channel is two mirrored halves, whose backs are capped with hydrogen and face each other across a gap.", "check_against_measurements": {"summary": "Barriers for holes were compared with 18 photoemission values from three groups, mostly of simple oxides on GaN. A change of insulator within one group's values was 0.63 eV off, against 1.03 eV for predicting no change, but among the metal oxides alone it was hardly better than predicting no change. Barriers for electrons failed the same check (1.6 eV off, no better than no change), and oxynitrides, the interface's own dipole and the other properties are unchecked.", "properties": {"barrier for holes": {"bar": "missed, with an error in a change of 0.63 eV, where 0.5 was allowed and predicting no change gives 1.03", "least_change_taken_as_resolved": "0.65 eV"}}, "failed": {"barrier for electrons": "an error in a change of 1.63 eV, against a bar of 0.50 and 1.60 for predicting no change"}}, "known_limit": "Against 12 measured cases on GaN and SiC, ten of this method's conduction edges were within about 0.8 eV, as often high as low. MgO's was about 3 eV too low, and that of an oxide of Al and Ti 1.5 eV too high. So a change in the barrier for electrons between insulators was no better than predicting none.", "caveats": ["By our own rule, a cell is partly crystallised if its cations' strongest Bragg peak is over half a perfect crystal's. Glassy ones have 0.15 to 0.4 of it, and some lie between.", "The hybrid's gaps of these glasses can miss those of real films by about 2 eV either way. Silica's is 9.9 eV against a measured 8.9 (Afanas'ev and Stesmans, 2000), and MgO's barriers on GaN are 2.3 eV for holes and 0.1 for electrons, against a measured 1.2 and 2.8 (Supardan and colleagues, 2019)."], "against_photoemission": "This very pair wasn't compared. In the check's HfO₂ on GaN, the barrier for holes is 0.31 eV above the median of 2 series of measurements (whose values span 1.3 eV). Nitrogen moves the valence edge, and this design may miss by another amount.", "quench_ps": 13.8, "partly_crystallised": false, "strongest_bragg_peak_of_the_cations": 0.298, "barriers_ev": {"electrons": 1.139, "holes": 0.331}, "r2scan_gap_at_one_k_point_ev": 2.153, "largest_force_left_ev_angstrom": 0.051, "structure_from_learned_potential": {"lattice_angstrom": [[9.567, 5.524, 0.0], [-9.567, 5.524, 0.0], [0.0, 0.0, 44.308]], "sites_fractional": [["Ga", 0.0014, 0.499, 0.6315], ["Ga", 0.1661, 0.8292, 0.6339], ["Ga", 0.0043, 0.9982, 0.6326], ["Ga", 0.1677, 0.335, 0.6341], ["Ga", 0.3385, 0.663, 0.6335], ["Ga", 0.3336, 0.1648, 0.6354], ["Ga", 0.5068, 0.4984, 0.6333], ["Ga", 0.6733, 0.8344, 0.6319], ["Ga", 0.4991, 0.9942, 0.6337], ["Ga", 0.668, 0.3298, 0.6323], ["Ga", 0.8352, 0.6632, 0.6331], ["Ga", 0.8357, 0.1647, 0.6316], ["N", 0.1722, 0.6672, 0.6192], ["N", 0.3328, 0.9974, 0.6204], ["N", 0.1698, 0.1684, 0.62], ["N", 0.3367, 0.4975, 0.6191], ["N", 0.503, 0.8311, 0.619], ["N", 0.4992, 0.3276, 0.6188], ["N", 0.6701, 0.6659, 0.6178], ["N", 0.84, 0.0011, 0.6179], ["N", 0.666, 0.1603, 0.6187], ["N", 0.8333, 0.4961, 0.618], ["N", 0.0035, 0.8319, 0.6188], ["N", 0.0013, 0.3318, 0.6184], ["Ga", 0.1679, 0.6673, 0.5747], ["Ga", 0.3332, 0.0001, 0.5753], ["Ga", 0.1677, 0.1674, 0.5752], ["Ga", 0.3339, 0.4997, 0.5749], ["Ga", 0.5003, 0.833, 0.5747], ["Ga", 0.4994, 0.3324, 0.5748], ["Ga", 0.6669, 0.6663, 0.5744], ["Ga", 0.8343, 0.0001, 0.5741], ["Ga", 0.6663, 0.1657, 0.5745], ["Ga", 0.833, 0.4996, 0.5742], ["Ga", 0.0004, 0.833, 0.5746], ["Ga", 0.0006, 0.3331, 0.5743], ["N", 0.0, 0.5, 0.5602], ["N", 0.1667, 0.8333, 0.5602], ["N", 0.0, 0.0, 0.5602], ["N", 0.1667, 0.3333, 0.5602], ["N", 0.3333, 0.6667, 0.5602], ["N", 0.3333, 0.1667, 0.5602], ["N", 0.5, 0.5, 0.5602], ["N", 0.6667, 0.8333, 0.5602], ["N", 0.5, 0.0, 0.5602], ["N", 0.6667, 0.3333, 0.5602], ["N", 0.8333, 0.6667, 0.5602], ["N", 0.8333, 0.1667, 0.5602], ["Ga", 0.0, 0.5, 0.516], ["Ga", 0.1667, 0.8333, 0.516], ["Ga", 0.0, 0.0, 0.516], ["Ga", 0.1667, 0.3333, 0.516], ["Ga", 0.3333, 0.6667, 0.516], ["Ga", 0.3333, 0.1667, 0.516], ["Ga", 0.5, 0.5, 0.516], ["Ga", 0.6667, 0.8333, 0.516], ["Ga", 0.5, 0.0, 0.516], ["Ga", 0.6667, 0.3333, 0.516], ["Ga", 0.8333, 0.6667, 0.516], ["Ga", 0.8333, 0.1667, 0.516], ["N", 0.1667, 0.6667, 0.5016], ["N", 0.3333, 1.0, 0.5016], ["N", 0.1667, 0.1667, 0.5016], ["N", 0.3333, 0.5, 0.5016], ["N", 0.5, 0.8333, 0.5016], ["N", 0.5, 0.3333, 0.5016], ["N", 0.6667, 0.6667, 0.5016], ["N", 0.8333, 1.0, 0.5016], ["N", 0.6667, 0.1667, 0.5016], ["N", 0.8333, 0.5, 0.5016], ["N", 0.0, 0.8333, 0.5016], ["N", 1.0, 0.3333, 0.5016], ["Ga", 0.1667, 0.6667, 0.4574], ["Ga", 0.3333, 1.0, 0.4574], ["Ga", 0.1667, 0.1667, 0.4574], ["Ga", 0.3333, 0.5, 0.4574], ["Ga", 0.5, 0.8333, 0.4574], ["Ga", 0.5, 0.3333, 0.4574], ["Ga", 0.6667, 0.6667, 0.4574], ["Ga", 0.8333, 1.0, 0.4574], ["Ga", 0.6667, 0.1667, 0.4574], ["Ga", 0.8333, 0.5, 0.4574], ["Ga", 0.0, 0.8333, 0.4574], ["Ga", 1.0, 0.3333, 0.4574], ["N", 0.0, 0.5, 0.4429], ["N", 0.1667, 0.8333, 0.4429], ["N", 0.0, 0.0, 0.4429], ["N", 0.1667, 0.3333, 0.4429], ["N", 0.3333, 0.6667, 0.4429], ["N", 0.3333, 0.1667, 0.4429], ["N", 0.5, 0.5, 0.4429], ["N", 0.6667, 0.8333, 0.4429], ["N", 0.5, 0.0, 0.4429], ["N", 0.6667, 0.3333, 0.4429], ["N", 0.8333, 0.6667, 0.4429], ["N", 0.8333, 0.1667, 0.4429], ["Ga", 0.0, 0.5, 0.3988], ["Ga", 0.1667, 0.8333, 0.3988], ["Ga", 0.0, 0.0, 0.3988], ["Ga", 0.1667, 0.3333, 0.3988], ["Ga", 0.3333, 0.6667, 0.3988], ["Ga", 0.3333, 0.1667, 0.3988], ["Ga", 0.5, 0.5, 0.3988], ["Ga", 0.6667, 0.8333, 0.3988], ["Ga", 0.5, 0.0, 0.3988], ["Ga", 0.6667, 0.3333, 0.3988], ["Ga", 0.8333, 0.6667, 0.3988], ["Ga", 0.8333, 0.1667, 0.3988], ["N", 0.1667, 0.6667, 0.3843], ["N", 0.3333, 1.0, 0.3843], ["N", 0.1667, 0.1667, 0.3843], ["N", 0.3333, 0.5, 0.3843], ["N", 0.5, 0.8333, 0.3843], ["N", 0.5, 0.3333, 0.3843], ["N", 0.6667, 0.6667, 0.3843], ["N", 0.8333, 1.0, 0.3843], ["N", 0.6667, 0.1667, 0.3843], ["N", 0.8333, 0.5, 0.3843], ["N", 0.0, 0.8333, 0.3843], ["N", 1.0, 0.3333, 0.3843], ["H", 0.3333, 1.0, 0.3613], ["H", 0.1667, 0.1667, 0.3613], ["H", 0.3333, 0.5, 0.3613], ["H", 0.5, 0.8333, 0.3613], ["H", 0.6667, 0.6667, 0.3613], ["H", 0.6667, 0.1667, 0.3613], ["H", 0.8333, 0.5, 0.3613], ["H", 0.0, 0.8333, 0.3613], ["H", 1.0, 0.3333, 0.3613], ["Ga", 0.999, 0.4994, 0.0019], ["Ga", 0.1622, 0.83, 1.0], ["Ga", 0.997, 0.0014, 0.9989], ["Ga", 0.1651, 0.3333, 1.0], ["Ga", 0.3318, 0.6701, 0.9977], ["Ga", 0.3297, 0.1653, 0.0014], ["Ga", 0.4976, 0.501, 0.001], ["Ga", 0.6617, 0.8327, 0.9989], ["Ga", 0.4988, 0.9974, 0.0022], ["Ga", 0.6627, 0.3316, 0.0019], ["Ga", 0.8279, 0.6688, 1.0], ["Ga", 0.8309, 0.1663, 0.0002], ["N", 0.1635, 0.6658, 0.0147], ["N", 0.3295, 0.9964, 0.0147], ["N", 0.162, 0.1651, 0.015], ["N", 0.3311, 0.5032, 0.014], ["N", 0.4988, 0.8313, 0.0151], ["N", 0.4977, 0.334, 0.0153], ["N", 0.6633, 0.6684, 0.0145], ["N", 0.8295, 0.998, 0.0136], ["N", 0.6663, 0.1673, 0.0153], ["N", 0.8314, 0.5019, 0.0139], ["N", 0.9957, 0.8334, 0.0137], ["N", 0.9975, 0.3328, 0.0148], ["Ga", 0.1672, 0.667, 0.0586], ["Ga", 0.3326, 0.9993, 0.0588], ["Ga", 0.1656, 0.1663, 0.0587], ["Ga", 0.3329, 0.5009, 0.0581], ["Ga", 0.4999, 0.8323, 0.0587], ["Ga", 0.4996, 0.3336, 0.0591], ["Ga", 0.6663, 0.6673, 0.0586], ["Ga", 0.8329, 0.9993, 0.0581], ["Ga", 0.6671, 0.1667, 0.0591], ["Ga", 0.8334, 0.5006, 0.0586], ["Ga", 0.9997, 0.8337, 0.0582], ["Ga", 0.0, 0.3331, 0.0588], ["N", 0.0, 0.5, 0.0731], ["N", 0.1667, 0.8333, 0.0731], ["N", 0.0, 0.0, 0.0731], ["N", 0.1667, 0.3333, 0.0731], ["N", 0.3333, 0.6667, 0.0731], ["N", 0.3333, 0.1667, 0.0731], ["N", 0.5, 0.5, 0.0731], ["N", 0.6667, 0.8333, 0.0731], ["N", 0.5, 0.0, 0.0731], ["N", 0.6667, 0.3333, 0.0731], ["N", 0.8333, 0.6667, 0.0731], ["N", 0.8333, 0.1667, 0.0731], ["Ga", 0.0, 0.5, 0.1172], ["Ga", 0.1667, 0.8333, 0.1172], ["Ga", 0.0, 0.0, 0.1172], ["Ga", 0.1667, 0.3333, 0.1172], ["Ga", 0.3333, 0.6667, 0.1172], ["Ga", 0.3333, 0.1667, 0.1172], ["Ga", 0.5, 0.5, 0.1172], ["Ga", 0.6667, 0.8333, 0.1172], ["Ga", 0.5, 0.0, 0.1172], ["Ga", 0.6667, 0.3333, 0.1172], ["Ga", 0.8333, 0.6667, 0.1172], ["Ga", 0.8333, 0.1667, 0.1172], ["N", 0.1667, 0.6667, 0.1317], ["N", 0.3333, 1.0, 0.1317], ["N", 0.1667, 0.1667, 0.1317], ["N", 0.3333, 0.5, 0.1317], ["N", 0.5, 0.8333, 0.1317], ["N", 0.5, 0.3333, 0.1317], ["N", 0.6667, 0.6667, 0.1317], ["N", 0.8333, 1.0, 0.1317], ["N", 0.6667, 0.1667, 0.1317], ["N", 0.8333, 0.5, 0.1317], ["N", 0.0, 0.8333, 0.1317], ["N", 1.0, 0.3333, 0.1317], ["Ga", 0.1667, 0.6667, 0.1758], ["Ga", 0.3333, 1.0, 0.1758], ["Ga", 0.1667, 0.1667, 0.1758], ["Ga", 0.3333, 0.5, 0.1758], ["Ga", 0.5, 0.8333, 0.1758], ["Ga", 0.5, 0.3333, 0.1758], ["Ga", 0.6667, 0.6667, 0.1758], ["Ga", 0.8333, 1.0, 0.1758], ["Ga", 0.6667, 0.1667, 0.1758], ["Ga", 0.8333, 0.5, 0.1758], ["Ga", 0.0, 0.8333, 0.1758], ["Ga", 1.0, 0.3333, 0.1758], ["N", 0.0, 0.5, 0.1903], ["N", 0.1667, 0.8333, 0.1903], ["N", 0.0, 0.0, 0.1903], ["N", 0.1667, 0.3333, 0.1903], ["N", 0.3333, 0.6667, 0.1903], ["N", 0.3333, 0.1667, 0.1903], ["N", 0.5, 0.5, 0.1903], ["N", 0.6667, 0.8333, 0.1903], ["N", 0.5, 0.0, 0.1903], ["N", 0.6667, 0.3333, 0.1903], ["N", 0.8333, 0.6667, 0.1903], ["N", 0.8333, 0.1667, 0.1903], ["Ga", 0.0, 0.5, 0.2345], ["Ga", 0.1667, 0.8333, 0.2345], ["Ga", 0.0, 0.0, 0.2345], ["Ga", 0.1667, 0.3333, 0.2345], ["Ga", 0.3333, 0.6667, 0.2345], ["Ga", 0.3333, 0.1667, 0.2345], ["Ga", 0.5, 0.5, 0.2345], ["Ga", 0.6667, 0.8333, 0.2345], ["Ga", 0.5, 0.0, 0.2345], ["Ga", 0.6667, 0.3333, 0.2345], ["Ga", 0.8333, 0.6667, 0.2345], ["Ga", 0.8333, 0.1667, 0.2345], ["N", 0.1667, 0.6667, 0.2489], ["N", 0.3333, 1.0, 0.2489], ["N", 0.1667, 0.1667, 0.2489], ["N", 0.3333, 0.5, 0.2489], ["N", 0.5, 0.8333, 0.2489], ["N", 0.5, 0.3333, 0.2489], ["N", 0.6667, 0.6667, 0.2489], ["N", 0.8333, 1.0, 0.2489], ["N", 0.6667, 0.1667, 0.2489], ["N", 0.8333, 0.5, 0.2489], ["N", 0.0, 0.8333, 0.2489], ["N", 1.0, 0.3333, 0.2489], ["H", 0.3333, 1.0, 0.2719], ["H", 0.1667, 0.1667, 0.2719], ["H", 0.3333, 0.5, 0.2719], ["H", 0.5, 0.8333, 0.2719], ["H", 0.6667, 0.6667, 0.2719], ["H", 0.6667, 0.1667, 0.2719], ["H", 0.8333, 0.5, 0.2719], ["H", 0.0, 0.8333, 0.2719], ["H", 1.0, 0.3333, 0.2719], ["O", 0.6589, 0.0322, 0.9075], ["O", 0.0849, 0.3017, 0.8151], ["O", 0.5889, 0.2193, 0.7321], ["Hf", 0.6139, 0.8262, 0.7505], ["Hf", 0.8813, 0.5272, 0.8699], ["Hf", 0.043, 0.7011, 0.8123], ["N", 0.2394, 0.2235, 0.7863], ["N", 0.3899, 0.5489, 0.7885], ["Hf", 0.5765, 0.7127, 0.8174], ["O", 0.0218, 0.8054, 0.7293], ["N", 0.6947, 0.3684, 0.8504], ["N", 0.5661, 0.8984, 0.7955], ["Hf", 0.6938, 0.6802, 0.6956], ["Hf", 0.4895, 0.02, 0.7537], ["N", 0.7363, 0.2339, 0.791], ["O", 0.8014, 0.8341, 0.904], ["O", 0.8316, 0.1557, 0.6743], ["Hf", 0.3141, 0.3767, 0.8182], ["O", 0.52, 0.7246, 0.9055], ["N", 0.3296, 0.167, 0.9591], ["O", 0.409, 0.0499, 0.793], ["O", 0.31, 0.7535, 0.8971], ["O", 0.3244, 0.1548, 0.6787], ["N", 0.8497, 0.1988, 0.8468], ["Hf", 0.6957, 0.1848, 0.8778], ["O", 0.0126, 0.5102, 0.6728], ["O", 0.2533, 0.1796, 0.9043], ["Hf", 0.1555, 0.9911, 0.9346], ["Hf", 0.8855, 0.0306, 0.7012], ["Hf", 0.0802, 0.2347, 0.7655], ["O", 0.753, 0.8817, 0.8383], ["O", 0.7127, 0.8502, 0.6727], ["O", 0.8848, 0.4346, 0.7231], ["Sc", 0.493, 0.1527, 0.9395], ["N", 0.3293, 0.7136, 0.9571], ["O", 0.8535, 0.1691, 0.9585], ["Hf", 0.3417, 0.5919, 0.882], ["Hf", 0.3954, 0.876, 0.8235], ["Hf", 0.0491, 0.4031, 0.7065], ["N", 0.409, 0.8009, 0.7428], ["O", 0.6646, 0.3291, 0.9594], ["O", 0.9923, 0.9944, 0.956], ["Hf", 0.7619, 0.0488, 0.8112], ["Sc", 0.5073, 0.3183, 0.6983], ["Hf", 0.1665, 0.9936, 0.7058], ["N", 0.0233, 0.5375, 0.8414], ["O", 0.9029, 0.539, 0.7872], ["O", 0.5202, 0.6407, 0.7267], ["O", 0.79, 0.6441, 0.9579], ["O", 0.4116, 0.7215, 0.8445], ["N", 0.5249, 0.4981, 0.6755], ["O", 0.1317, 0.818, 0.9578], ["O", 0.0226, 0.006, 0.6754], ["Sc", 0.3593, 0.4861, 0.6984], ["Sc", 0.6622, 0.1435, 0.6949], ["O", 0.5249, 0.0131, 0.9612], ["O", 0.9018, 0.0571, 0.782], ["Hf", 0.8144, 0.4962, 0.9369], ["O", 0.3262, 0.9812, 0.7265], ["O", 0.4102, 0.3678, 0.7291], ["O", 0.2287, 0.726, 0.7958], ["O", 0.2367, 0.3992, 0.8601], ["Sc", 0.9218, 0.8717, 0.7601], ["Sc", 0.822, 0.0009, 0.9313], ["O", 0.7024, 0.5291, 0.7326], ["Hf", 0.5698, 0.2382, 0.8158], ["Sc", 0.3058, 0.0575, 0.8767], ["Hf", 0.75, 0.3926, 0.7568], ["Hf", 0.9718, 0.6361, 0.7026], ["O", 0.6997, 0.5277, 0.9031], ["O", 0.5271, 0.2208, 0.8958], ["O", 0.3528, 0.6639, 0.6762], ["O", 0.6508, 0.2959, 0.6734], ["Hf", 0.9393, 0.3778, 0.8108], ["Sc", 0.2235, 0.0584, 0.8085], ["O", 0.9776, 0.6308, 0.9088], ["O", 0.4403, 0.4734, 0.9025], ["O", 0.0862, 0.9213, 0.8927], ["O", 0.6576, 0.8311, 0.9554], ["Hf", 0.0422, 0.2254, 0.8603], ["O", 0.2395, 0.9097, 0.8404], ["N", 0.8461, 0.6612, 0.6751], ["O", 0.5176, 0.5341, 0.8429], ["O", 0.1541, 0.6255, 0.722], ["O", 0.9701, 0.174, 0.9039], ["O", 0.049, 0.8753, 0.7952], ["O", 0.5415, 0.0622, 0.8456], ["O", 0.6594, 0.0231, 0.7323], ["Hf", 0.3246, 0.3307, 0.9368], ["O", 0.3391, 0.9787, 0.9172], ["O", 0.5851, 0.3821, 0.7847], ["N", 0.1661, 0.3355, 0.9575], ["O", 0.4972, 0.5027, 0.9586], ["O", 0.9557, 0.2128, 0.7262], ["Hf", 0.2565, 0.603, 0.7627], ["O", 0.1631, 0.8218, 0.6786], ["Hf", 0.3288, 0.8031, 0.7008], ["Hf", 0.01, 0.3302, 0.9339], ["Hf", 0.4742, 0.8606, 0.9285], ["O", 0.8341, 0.3574, 0.904], ["O", 0.1559, 0.4959, 0.9082], ["Hf", 0.1646, 0.6754, 0.93], ["O", 0.491, 0.975, 0.6766], ["O", 0.0516, 0.0606, 0.8474], ["O", 0.2143, 0.4327, 0.7339], ["O", 0.1661, 0.3619, 0.6759], ["O", 0.9908, 0.4951, 0.9577], ["O", 0.9052, 0.7034, 0.8477], ["O", 0.07, 0.0633, 0.7347], ["Hf", 0.5293, 0.3871, 0.871], ["Hf", 0.6318, 0.6511, 0.927], ["N", 0.7884, 0.8582, 0.7268], ["Hf", 0.9143, 0.8722, 0.8662], ["Hf", 0.5339, 0.5108, 0.7603], ["N", 0.3897, 0.2352, 0.8407], ["O", 0.0589, 0.4236, 0.7731], ["N", 0.6822, 0.7159, 0.78]]}, "structure_after_r2scan": {"lattice_angstrom": [[9.567, 5.524, 0.0], [-9.567, 5.524, 0.0], [0.0, 0.0, 44.308]], "sites_fractional": [["Ga", 0.0012, 0.4999, 0.6319], ["Ga", 0.1657, 0.8298, 0.6341], ["Ga", 0.0038, 0.9986, 0.6327], ["Ga", 0.1676, 0.3356, 0.6342], ["Ga", 0.3381, 0.6637, 0.6336], ["Ga", 0.3331, 0.1648, 0.6353], ["Ga", 0.5067, 0.4986, 0.6333], ["Ga", 0.6732, 0.8346, 0.6319], ["Ga", 0.4992, 0.9947, 0.6338], ["Ga", 0.6676, 0.3297, 0.6322], ["Ga", 0.8353, 0.6638, 0.633], ["Ga", 0.8353, 0.1646, 0.6317], ["N", 0.1718, 0.6677, 0.6192], ["N", 0.3328, 0.9977, 0.6202], ["N", 0.1694, 0.1689, 0.6199], ["N", 0.3365, 0.4981, 0.6191], ["N", 0.503, 0.8315, 0.619], ["N", 0.499, 0.3276, 0.6187], ["N", 0.6702, 0.6664, 0.6177], ["N", 0.8401, 0.0015, 0.6178], ["N", 0.6659, 0.1604, 0.6186], ["N", 0.8334, 0.4962, 0.618], ["N", 0.0036, 0.8328, 0.6187], ["N", 0.0012, 0.3327, 0.6186], ["Ga", 0.1679, 0.6675, 0.5749], ["Ga", 0.3332, 0.0, 0.5755], ["Ga", 0.1676, 0.1676, 0.5753], ["Ga", 0.3339, 0.4998, 0.5751], ["Ga", 0.5003, 0.8331, 0.5749], ["Ga", 0.4993, 0.3324, 0.5749], ["Ga", 0.667, 0.6663, 0.5745], ["Ga", 0.8344, 0.0002, 0.5742], ["Ga", 0.6662, 0.1656, 0.5746], ["Ga", 0.833, 0.4996, 0.5744], ["Ga", 0.0005, 0.8332, 0.5747], ["Ga", 0.0005, 0.3333, 0.5746], ["N", 0.0, 0.5, 0.5602], ["N", 0.1667, 0.8333, 0.5602], ["N", 0.0, 0.0, 0.5602], ["N", 0.1667, 0.3333, 0.5602], ["N", 0.3333, 0.6667, 0.5602], ["N", 0.3333, 0.1667, 0.5602], ["N", 0.5, 0.5, 0.5602], ["N", 0.6667, 0.8333, 0.5602], ["N", 0.5, 0.0, 0.5602], ["N", 0.6667, 0.3333, 0.5602], ["N", 0.8333, 0.6667, 0.5602], ["N", 0.8333, 0.1667, 0.5602], ["Ga", 0.0, 0.5, 0.516], ["Ga", 0.1667, 0.8333, 0.516], ["Ga", 0.0, 0.0, 0.516], ["Ga", 0.1667, 0.3333, 0.516], ["Ga", 0.3333, 0.6667, 0.516], ["Ga", 0.3333, 0.1667, 0.516], ["Ga", 0.5, 0.5, 0.516], ["Ga", 0.6667, 0.8333, 0.516], ["Ga", 0.5, 0.0, 0.516], ["Ga", 0.6667, 0.3333, 0.516], ["Ga", 0.8333, 0.6667, 0.516], ["Ga", 0.8333, 0.1667, 0.516], ["N", 0.1667, 0.6667, 0.5016], ["N", 0.3333, 1.0, 0.5016], ["N", 0.1667, 0.1667, 0.5016], ["N", 0.3333, 0.5, 0.5016], ["N", 0.5, 0.8333, 0.5016], ["N", 0.5, 0.3333, 0.5016], ["N", 0.6667, 0.6667, 0.5016], ["N", 0.8333, 1.0, 0.5016], ["N", 0.6667, 0.1667, 0.5016], ["N", 0.8333, 0.5, 0.5016], ["N", 0.0, 0.8333, 0.5016], ["N", 1.0, 0.3333, 0.5016], ["Ga", 0.1667, 0.6667, 0.4574], ["Ga", 0.3333, 1.0, 0.4574], ["Ga", 0.1667, 0.1667, 0.4574], ["Ga", 0.3333, 0.5, 0.4574], ["Ga", 0.5, 0.8333, 0.4574], ["Ga", 0.5, 0.3333, 0.4574], ["Ga", 0.6667, 0.6667, 0.4574], ["Ga", 0.8333, 1.0, 0.4574], ["Ga", 0.6667, 0.1667, 0.4574], ["Ga", 0.8333, 0.5, 0.4574], ["Ga", 0.0, 0.8333, 0.4574], ["Ga", 1.0, 0.3333, 0.4574], ["N", 0.0, 0.5, 0.4429], ["N", 0.1667, 0.8333, 0.4429], ["N", 0.0, 0.0, 0.4429], ["N", 0.1667, 0.3333, 0.4429], ["N", 0.3333, 0.6667, 0.4429], ["N", 0.3333, 0.1667, 0.4429], ["N", 0.5, 0.5, 0.4429], ["N", 0.6667, 0.8333, 0.4429], ["N", 0.5, 0.0, 0.4429], ["N", 0.6667, 0.3333, 0.4429], ["N", 0.8333, 0.6667, 0.4429], ["N", 0.8333, 0.1667, 0.4429], ["Ga", 0.0, 0.5, 0.3988], ["Ga", 0.1667, 0.8333, 0.3988], ["Ga", 0.0, 0.0, 0.3988], ["Ga", 0.1667, 0.3333, 0.3988], ["Ga", 0.3333, 0.6667, 0.3988], ["Ga", 0.3333, 0.1667, 0.3988], ["Ga", 0.5, 0.5, 0.3988], ["Ga", 0.6667, 0.8333, 0.3988], ["Ga", 0.5, 0.0, 0.3988], ["Ga", 0.6667, 0.3333, 0.3988], ["Ga", 0.8333, 0.6667, 0.3988], ["Ga", 0.8333, 0.1667, 0.3988], ["N", 0.1667, 0.6667, 0.3843], ["N", 0.3333, 1.0, 0.3843], ["N", 0.1667, 0.1667, 0.3843], ["N", 0.3333, 0.5, 0.3843], ["N", 0.5, 0.8333, 0.3843], ["N", 0.5, 0.3333, 0.3843], ["N", 0.6667, 0.6667, 0.3843], ["N", 0.8333, 1.0, 0.3843], ["N", 0.6667, 0.1667, 0.3843], ["N", 0.8333, 0.5, 0.3843], ["N", 0.0, 0.8333, 0.3843], ["N", 1.0, 0.3333, 0.3843], ["H", 0.3333, 1.0, 0.3613], ["H", 0.1667, 0.1667, 0.3613], ["H", 0.3333, 0.5, 0.3613], ["H", 0.5, 0.8333, 0.3613], ["H", 0.6667, 0.6667, 0.3613], ["H", 0.6667, 0.1667, 0.3613], ["H", 0.8333, 0.5, 0.3613], ["H", 0.0, 0.8333, 0.3613], ["H", 1.0, 0.3333, 0.3613], ["Ga", 0.9999, 0.5016, 0.0016], ["Ga", 0.1623, 0.8321, 0.0], ["Ga", 0.9969, 0.0029, 0.9991], ["Ga", 0.1659, 0.3349, 0.9995], ["Ga", 0.3314, 0.6712, 0.9977], ["Ga", 0.3306, 0.1677, 0.001], ["Ga", 0.4985, 0.503, 0.0007], ["Ga", 0.6621, 0.8347, 0.999], ["Ga", 0.499, 0.9993, 0.0021], ["Ga", 0.6626, 0.3328, 0.0011], ["Ga", 0.8286, 0.6702, 0.9997], ["Ga", 0.8319, 0.1689, 0.9998], ["N", 0.1637, 0.6678, 0.0148], ["N", 0.3299, 0.9985, 0.0146], ["N", 0.1625, 0.1667, 0.0149], ["N", 0.3319, 0.5043, 0.0141], ["N", 0.4992, 0.8333, 0.0151], ["N", 0.4987, 0.3361, 0.0151], ["N", 0.6643, 0.6706, 0.0143], ["N", 0.8296, 0.0002, 0.0136], ["N", 0.667, 0.1692, 0.0151], ["N", 0.8315, 0.5028, 0.0137], ["N", 0.9958, 0.835, 0.0139], ["N", 0.9986, 0.3348, 0.0147], ["Ga", 0.1671, 0.6672, 0.0586], ["Ga", 0.3326, 0.9996, 0.0586], ["Ga", 0.1658, 0.1667, 0.0585], ["Ga", 0.3329, 0.5009, 0.058], ["Ga", 0.4999, 0.8325, 0.0586], ["Ga", 0.4997, 0.3338, 0.0589], ["Ga", 0.6663, 0.6675, 0.0585], ["Ga", 0.8327, 0.9996, 0.0581], ["Ga", 0.6673, 0.1671, 0.0589], ["Ga", 0.8332, 0.5007, 0.0584], ["Ga", 0.9995, 0.8338, 0.0582], ["Ga", 0.0002, 0.3333, 0.0586], ["N", 0.0, 0.5, 0.0731], ["N", 0.1667, 0.8333, 0.0731], ["N", 0.0, 0.0, 0.0731], ["N", 0.1667, 0.3333, 0.0731], ["N", 0.3333, 0.6667, 0.0731], ["N", 0.3333, 0.1667, 0.0731], ["N", 0.5, 0.5, 0.0731], ["N", 0.6667, 0.8333, 0.0731], ["N", 0.5, 0.0, 0.0731], ["N", 0.6667, 0.3333, 0.0731], ["N", 0.8333, 0.6667, 0.0731], ["N", 0.8333, 0.1667, 0.0731], ["Ga", 0.0, 0.5, 0.1172], ["Ga", 0.1667, 0.8333, 0.1172], ["Ga", 0.0, 0.0, 0.1172], ["Ga", 0.1667, 0.3333, 0.1172], ["Ga", 0.3333, 0.6667, 0.1172], ["Ga", 0.3333, 0.1667, 0.1172], ["Ga", 0.5, 0.5, 0.1172], ["Ga", 0.6667, 0.8333, 0.1172], ["Ga", 0.5, 0.0, 0.1172], ["Ga", 0.6667, 0.3333, 0.1172], ["Ga", 0.8333, 0.6667, 0.1172], ["Ga", 0.8333, 0.1667, 0.1172], ["N", 0.1667, 0.6667, 0.1317], ["N", 0.3333, 1.0, 0.1317], ["N", 0.1667, 0.1667, 0.1317], ["N", 0.3333, 0.5, 0.1317], ["N", 0.5, 0.8333, 0.1317], ["N", 0.5, 0.3333, 0.1317], ["N", 0.6667, 0.6667, 0.1317], ["N", 0.8333, 1.0, 0.1317], ["N", 0.6667, 0.1667, 0.1317], ["N", 0.8333, 0.5, 0.1317], ["N", 0.0, 0.8333, 0.1317], ["N", 1.0, 0.3333, 0.1317], ["Ga", 0.1667, 0.6667, 0.1758], ["Ga", 0.3333, 1.0, 0.1758], ["Ga", 0.1667, 0.1667, 0.1758], ["Ga", 0.3333, 0.5, 0.1758], ["Ga", 0.5, 0.8333, 0.1758], ["Ga", 0.5, 0.3333, 0.1758], ["Ga", 0.6667, 0.6667, 0.1758], ["Ga", 0.8333, 1.0, 0.1758], ["Ga", 0.6667, 0.1667, 0.1758], ["Ga", 0.8333, 0.5, 0.1758], ["Ga", 0.0, 0.8333, 0.1758], ["Ga", 1.0, 0.3333, 0.1758], ["N", 0.0, 0.5, 0.1903], ["N", 0.1667, 0.8333, 0.1903], ["N", 0.0, 0.0, 0.1903], ["N", 0.1667, 0.3333, 0.1903], ["N", 0.3333, 0.6667, 0.1903], ["N", 0.3333, 0.1667, 0.1903], ["N", 0.5, 0.5, 0.1903], ["N", 0.6667, 0.8333, 0.1903], ["N", 0.5, 0.0, 0.1903], ["N", 0.6667, 0.3333, 0.1903], ["N", 0.8333, 0.6667, 0.1903], ["N", 0.8333, 0.1667, 0.1903], ["Ga", 0.0, 0.5, 0.2345], ["Ga", 0.1667, 0.8333, 0.2345], ["Ga", 0.0, 0.0, 0.2345], ["Ga", 0.1667, 0.3333, 0.2345], ["Ga", 0.3333, 0.6667, 0.2345], ["Ga", 0.3333, 0.1667, 0.2345], ["Ga", 0.5, 0.5, 0.2345], ["Ga", 0.6667, 0.8333, 0.2345], ["Ga", 0.5, 0.0, 0.2345], ["Ga", 0.6667, 0.3333, 0.2345], ["Ga", 0.8333, 0.6667, 0.2345], ["Ga", 0.8333, 0.1667, 0.2345], ["N", 0.1667, 0.6667, 0.2489], ["N", 0.3333, 1.0, 0.2489], ["N", 0.1667, 0.1667, 0.2489], ["N", 0.3333, 0.5, 0.2489], ["N", 0.5, 0.8333, 0.2489], ["N", 0.5, 0.3333, 0.2489], ["N", 0.6667, 0.6667, 0.2489], ["N", 0.8333, 1.0, 0.2489], ["N", 0.6667, 0.1667, 0.2489], ["N", 0.8333, 0.5, 0.2489], ["N", 0.0, 0.8333, 0.2489], ["N", 1.0, 0.3333, 0.2489], ["H", 0.3333, 1.0, 0.2719], ["H", 0.1667, 0.1667, 0.2719], ["H", 0.3333, 0.5, 0.2719], ["H", 0.5, 0.8333, 0.2719], ["H", 0.6667, 0.6667, 0.2719], ["H", 0.6667, 0.1667, 0.2719], ["H", 0.8333, 0.5, 0.2719], ["H", 0.0, 0.8333, 0.2719], ["H", 1.0, 0.3333, 0.2719], ["O", 0.6591, 0.0353, 0.9077], ["O", 0.0917, 0.3092, 0.8154], ["O", 0.5891, 0.2216, 0.7319], ["Hf", 0.614, 0.8282, 0.7501], ["Hf", 0.883, 0.5333, 0.8698], ["Hf", 0.045, 0.7059, 0.8123], ["N", 0.2412, 0.2278, 0.7859], ["N", 0.3945, 0.5532, 0.7879], ["Hf", 0.5792, 0.7158, 0.8172], ["O", 0.0211, 0.8075, 0.7291], ["N", 0.6979, 0.3704, 0.85], ["N", 0.563, 0.8975, 0.7946], ["Hf", 0.6954, 0.6815, 0.6957], ["Hf", 0.4877, 0.0205, 0.7537], ["N", 0.7382, 0.2377, 0.7905], ["O", 0.8037, 0.8385, 0.9042], ["O", 0.8304, 0.1542, 0.674], ["Hf", 0.316, 0.3808, 0.8179], ["O", 0.5281, 0.7243, 0.9047], ["N", 0.3313, 0.1708, 0.9586], ["O", 0.4093, 0.0523, 0.793], ["O", 0.3256, 0.7638, 0.8982], ["O", 0.3232, 0.1551, 0.6781], ["N", 0.8568, 0.2067, 0.8467], ["Hf", 0.6996, 0.1884, 0.8776], ["O", 0.013, 0.514, 0.673], ["O", 0.2456, 0.1843, 0.9043], ["Hf", 0.1539, 0.995, 0.9346], ["Hf", 0.8882, 0.0339, 0.7018], ["Hf", 0.0785, 0.2368, 0.766], ["O", 0.7529, 0.8855, 0.8383], ["O", 0.7132, 0.8489, 0.6723], ["O", 0.8821, 0.4298, 0.7226], ["Sc", 0.4915, 0.1492, 0.9383], ["N", 0.3296, 0.7111, 0.957], ["O", 0.8568, 0.1755, 0.9583], ["Hf", 0.3467, 0.5953, 0.8821], ["Hf", 0.3967, 0.877, 0.8239], ["Hf", 0.0517, 0.4073, 0.7068], ["N", 0.4086, 0.8025, 0.7419], ["O", 0.6633, 0.3296, 0.9587], ["O", 0.99, 0.9972, 0.9565], ["Hf", 0.7568, 0.0526, 0.8118], ["Sc", 0.5042, 0.3144, 0.6981], ["Hf", 0.164, 0.993, 0.706], ["N", 0.0263, 0.5442, 0.8414], ["O", 0.908, 0.5445, 0.7868], ["O", 0.5231, 0.6425, 0.7263], ["O", 0.7929, 0.6459, 0.9577], ["O", 0.4111, 0.7213, 0.8444], ["N", 0.525, 0.4977, 0.6753], ["O", 0.1323, 0.8226, 0.9581], ["O", 0.0219, 0.0063, 0.6753], ["Sc", 0.3611, 0.4886, 0.6988], ["Sc", 0.6639, 0.1456, 0.6954], ["O", 0.5232, 0.0123, 0.9611], ["O", 0.8987, 0.0634, 0.7827], ["Hf", 0.8182, 0.4969, 0.9369], ["O", 0.3268, 0.9844, 0.7261], ["O", 0.4143, 0.3714, 0.7291], ["O", 0.2309, 0.7305, 0.7959], ["O", 0.242, 0.4039, 0.8603], ["Sc", 0.9194, 0.871, 0.7606], ["Sc", 0.8285, 0.0078, 0.9312], ["O", 0.713, 0.5384, 0.7327], ["Hf", 0.5722, 0.2397, 0.8152], ["Sc", 0.2966, 0.061, 0.8765], ["Hf", 0.753, 0.3939, 0.7572], ["Hf", 0.965, 0.6328, 0.7037], ["O", 0.7046, 0.5302, 0.9028], ["O", 0.5244, 0.2191, 0.8949], ["O", 0.3504, 0.6652, 0.676], ["O", 0.6484, 0.2943, 0.6729], ["Hf", 0.9425, 0.3818, 0.8116], ["Sc", 0.2262, 0.0624, 0.8081], ["O", 0.982, 0.6335, 0.9088], ["O", 0.4455, 0.4745, 0.9021], ["O", 0.0823, 0.9253, 0.8928], ["O", 0.6566, 0.8349, 0.9553], ["Hf", 0.0485, 0.2303, 0.8606], ["O", 0.2431, 0.9143, 0.8407], ["N", 0.8465, 0.6611, 0.6747], ["O", 0.5226, 0.5366, 0.8422], ["O", 0.1523, 0.6283, 0.7222], ["O", 0.9699, 0.1788, 0.9038], ["O", 0.0517, 0.8797, 0.7949], ["O", 0.5577, 0.0651, 0.8435], ["O", 0.6586, 0.0248, 0.732], ["Hf", 0.3268, 0.335, 0.9367], ["O", 0.3262, 0.9811, 0.9167], ["O", 0.5883, 0.3847, 0.7844], ["N", 0.1682, 0.3392, 0.9571], ["O", 0.4999, 0.5064, 0.9585], ["O", 0.9573, 0.217, 0.7262], ["Hf", 0.2573, 0.607, 0.763], ["O", 0.1623, 0.8251, 0.6782], ["Hf", 0.3262, 0.8041, 0.7006], ["Hf", 0.0134, 0.3379, 0.9335], ["Hf", 0.4882, 0.857, 0.9301], ["O", 0.8359, 0.3605, 0.9041], ["O", 0.159, 0.5032, 0.9075], ["Hf", 0.1727, 0.6889, 0.929], ["O", 0.4912, 0.9762, 0.6764], ["O", 0.0548, 0.0647, 0.847], ["O", 0.2173, 0.4379, 0.7339], ["O", 0.167, 0.3642, 0.6758], ["O", 0.9933, 0.4992, 0.9579], ["O", 0.9064, 0.7091, 0.8477], ["O", 0.0671, 0.0649, 0.7345], ["Hf", 0.5315, 0.3887, 0.8703], ["Hf", 0.6372, 0.6505, 0.9266], ["N", 0.7892, 0.8602, 0.7265], ["Hf", 0.9132, 0.8769, 0.8659], ["Hf", 0.5388, 0.514, 0.7601], ["N", 0.3898, 0.2368, 0.8403], ["O", 0.0591, 0.4259, 0.7731], ["N", 0.6871, 0.7215, 0.7797]]}, "definitions": "The barrier for holes is the channel's valence edge less the insulator's, and that for electrons is the insulator's conduction edge less the channel's. By our own rule, the glass's valence edge passes over one filled level for every 20 anions, which in oxides usually puts it 0.2 to 0.7 eV under the highest, and with nitrogen can put it further. Its conduction edge passes over up to as many empty levels that are spread over fewer than ten atoms.", "run_times": ["r²SCAN and HSE06 on the channel's crystal (4 atoms): 11 s on 16 vCPUs (Intel Xeon).", "melt, quench and vibrations of the glass with PET-MAD, 6 runs (109 atoms): 2,616 to 2,756 s each on 4 vCPUs (AMD EPYC).", "r²SCAN relaxation of the glass in the DFT code, 6 runs (109 atoms): 191 to 831 s each on 16 vCPUs (AMD EPYC, Intel Xeon).", "levels of the glass in the DFT code, once with HSE06 and twice with dielectric-dependent PBE0, 6 runs (109 atoms): 595 to 1,064 s each on 16 vCPUs (AMD EPYC, Intel Xeon).", "melt and quench of the insulator on the channel with PET-MAD, 10 runs (285 atoms): 974 to 1,470 s each on 16 vCPUs (AMD EPYC, Intel Xeon).", "r²SCAN relaxation of the stack in the DFT code, 10 runs (375 atoms): 334 to 789 s each on 16 vCPUs (AMD EPYC, Intel Xeon)."]}